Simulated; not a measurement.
{"conductor": "Al (fcc)", "boundary": "Σ3 (11 11 -1)/(115)[1-10] asymmetric tilt boundary", "disorientation_deg": 60.0, "series": ["The resistance of grain boundaries in Al (fcc): the misorientation of the (111) twin, on other planes through [1-10]", "The resistance of the Σ3 (11 11 -1)/(115)[1-10] asymmetric tilt boundary in cubic conductors"], "method": "Landauer transmission at zero bias between two semi-infinite perfect crystals, from plane-wave PAW DFT in our DFT code, in r²SCAN, PBEsol and LAK (the meta-GGA of Lebeda, Aschebrock and Kümmel), all on one structure. The junction's potential comes from a slab of 215 atoms, with about 15 Å or more of each crystal, k-points that span 38 Å or more, a Gaussian smearing of 0.1 eV and no search for lower electronic states. Each crystal's potential comes from a bulk run of its own. The plane waves fade out smoothly around 300 eV in r²SCAN, 300 eV in PBEsol and 570 eV in LAK. The conductance per area, G, is averaged over the electrons' energies at 300 K, with the atoms at rest, and is summed over 488 inequivalent k-points in r²SCAN, which the program refined. With G₁ and G₂ the perfect crystals' ballistic conductances, the specific resistance is 1/G − (1/G₁ + 1/G₂)/2, a formula that takes the arriving electrons' directions to be randomised. 1 fΩ m² is 10⁻¹⁵ Ω m². In r²SCAN, PBEsol and LAK we left out the program's second self-consistent run, at 300 K and on refined k-points.", "structure_found_by": "The clean boundary is flat, ordered and at 0 K. 1,017 trials on interatomic potentials, ranked by the learned potential PET-MAD, proposed its forms. r²SCAN relaxed the best in a periodic bicrystal, whose boundaries are about 18 Å apart, and this is the lowest that ended soundly, or the simplest that ties with it. It was then set between two perfect crystals at r²SCAN's lattice, which were held at the offset of that bicrystal's grains, and r²SCAN relaxed the 25 Å between them again, in a slab with about 7 Å or more of each.", "tests": "On 15 ordered grain boundaries in 11 conductors, 25 Å of each crystal in the slab changed the resistance by at most 0.5%. Relaxing a region about 10 Å thicker around each of those boundaries changed its resistance by at most 2%. As a second code, SIESTA with TBtrans repeated 200 of our smaller ordered boundaries in PBEsol, on the same structures and by the same formula. Of those, 95 had a guest, and 183 were drawn at random. It gave no result on 2 more. Our DFT code's whole resistance differed from SIESTA's by a median 1.3%, and by at most 20%.", "lab_check": "This method missed its lab check. As a share of what measured polycrystals show for each boundary crossed, which is itself uncertain by up to twofold, the median resistance of clean coincidence boundaries was about 90% in Al, 20% in Cu and 20% in Ni. Against less certain measurements it was about 50% in Au and 80% in Mo. Aluminium's coherent twin resisted 9 times as much as in its one measurement, in each of two programs. Earlier studies by this method missed too, as real boundaries in bulk metals resisted more than the calculated ones.", "results": {"r²SCAN": {"specific_resistance_fOhm_m2": 0.245, "conductance_per_fOhm_m2": 1.049, "perfect_crystal's_ballistic_conductance_per_fOhm_m2": {"lower grain": 1.37, "upper grain": 1.45}, "percent_of_channels_reflected": {"lower grain": 23.6, "upper grain": 27.7}, "percent_that_must_reflect_for_want_of_a_channel_at_the_same_wavevector_of_this_cell": {"lower grain": 6.0, "upper grain": 11.0}, "program's_estimate_of_the_k_sum's_error_in_the_conductance_percent": 0.5}, "PBEsol": {"specific_resistance_fOhm_m2": 0.224, "conductance_per_fOhm_m2": 1.115, "perfect_crystal's_ballistic_conductance_per_fOhm_m2": {"lower grain": 1.45, "upper grain": 1.53}, "percent_of_channels_reflected": {"lower grain": 23.0, "upper grain": 27.0}, "percent_that_must_reflect_for_want_of_a_channel_at_the_same_wavevector_of_this_cell": {"lower grain": 6.0, "upper grain": 11.0}, "program's_estimate_of_the_k_sum's_error_in_the_conductance_percent": 0.6}, "LAK": {"specific_resistance_fOhm_m2": 0.249, "conductance_per_fOhm_m2": 1.029, "perfect_crystal's_ballistic_conductance_per_fOhm_m2": {"lower grain": 1.34, "upper grain": 1.42}, "percent_of_channels_reflected": {"lower grain": 23.5, "upper grain": 27.8}, "percent_that_must_reflect_for_want_of_a_channel_at_the_same_wavevector_of_this_cell": {"lower grain": 6.0, "upper grain": 12.0}, "program's_estimate_of_the_k_sum's_error_in_the_conductance_percent": 0.5}}, "range_across_methods_as_percent_of_their_mean": 10.4, "resistivity_that_one_such_boundary_across_a_line_every_10_nm_would_add_uOhm_cm": {"r²SCAN": 2.45, "PBEsol": 2.24, "LAK": 2.49}, "copper_calculated_likewise": {"boundary": "Σ3 (11 11 -1)/(115)[1-10] asymmetric tilt boundary", "specific_resistance_fOhm_m2": {"r²SCAN": 0.105, "PBEsol": 0.104, "LAK": 0.107}, "this_boundary's_over_that": {"r²SCAN": 2.3, "PBEsol": 2.2, "LAK": 2.3}}, "the_boundary": {"about": "In r²SCAN, for the clean boundary in the periodic bicrystal. A bond joins atoms within 3.41 Å. An atom is disturbed if its neighbours lie, as a root mean square, over a tenth of the shortest bond from their places in either grain.", "lattice_constants_A": [3.995, 3.995, 3.995], "energy_J_m2": 0.386, "excess_volume_A3_per_A2": 0.23, "repeat's_area_A2": 62.2, "the_boundary's_plane_is": "no mirror or glide plane", "disturbed_atoms_per_nm2": 27.3, "net_bonds_missing_per_nm2": 3.2, "shortest_distances_A": {"bicrystal": {"Al–Al": 2.73}, "bulk": {"Al–Al": 2.82}}}, "its_electrons": {"method": "r²SCAN", "percent_reflected_at_0.15_eV_below_the_Fermi_level_at_it_and_0.15_eV_above": [23, 26, 27]}, "structure": {"repeat_in_the_plane_A": [[2.8246, 0.0, 0.0], [1.4123, 22.016, 0.0]], "lower_crystal": {"fills_the_heights_below_A": 5.491, "vectors_A": [[-2.8246, 0.0, 0.0], [1.4123, -22.016, 0.0], [0.0, 3.9864, 0.2563]], "atoms_A": [["Al", 0.706, 9.015, 8.438]]}, "atoms_between_A": [["Al", 0.706, 9.187, 5.631], ["Al", 3.531, 13.18, 5.891], ["Al", 3.531, 17.166, 6.148], ["Al", 3.531, 21.148, 6.407], ["Al", 2.118, 3.125, 6.659], ["Al", 2.118, 7.11, 6.923], ["Al", 2.118, 11.092, 7.171], ["Al", 2.118, 15.084, 7.432], ["Al", 2.118, 19.06, 7.688], ["Al", 0.706, 1.033, 7.932], ["Al", 0.706, 5.031, 8.195], ["Al", 0.706, 9.014, 8.458], ["Al", 3.531, 12.995, 8.703], ["Al", 3.531, 16.986, 8.973], ["Al", 3.531, 20.955, 9.225], ["Al", 2.118, 2.937, 9.462], ["Al", 2.118, 6.935, 9.741], ["Al", 2.118, 10.912, 9.997], ["Al", 2.118, 14.9, 10.248], ["Al", 2.118, 18.878, 10.525], ["Al", 0.706, 0.838, 10.74], ["Al", 0.706, 4.84, 11.005], ["Al", 0.706, 8.828, 11.289], ["Al", 3.531, 12.812, 11.521], ["Al", 3.531, 16.804, 11.802], ["Al", 3.531, 20.764, 12.063], ["Al", 2.118, 2.751, 12.267], ["Al", 2.118, 6.746, 12.562], ["Al", 2.118, 10.711, 12.826], ["Al", 2.118, 14.739, 13.068], ["Al", 2.118, 18.693, 13.376], ["Al", 0.706, 0.637, 13.549], ["Al", 0.706, 4.692, 13.822], ["Al", 0.706, 8.628, 14.126], ["Al", 3.531, 12.6, 14.307], ["Al", 3.531, 16.707, 14.669], ["Al", 3.531, 20.516, 14.927], ["Al", 2.118, 2.571, 15.031], ["Al", 2.118, 6.648, 15.441], ["Al", 2.118, 10.441, 15.678], ["Al", 2.118, 14.526, 15.812], ["Al", 0.706, 0.44, 16.285], ["Al", 2.118, 18.709, 16.56], ["Al", 0.706, 4.458, 16.576], ["Al", 3.531, 12.363, 17.028], ["Al", 0.706, 8.64, 17.322], ["Al", 3.531, 16.374, 17.387], ["Al", 2.118, 2.255, 17.775], ["Al", 2.118, 6.298, 18.157], ["Al", 3.531, 21.084, 18.203], ["Al", 2.118, 14.138, 18.541], ["Al", 2.118, 11.04, 18.989], ["Al", 3.531, 18.499, 19.109], ["Al", 0.706, 4.044, 19.307], ["Al", 0.706, 1.094, 19.868], ["Al", 2.118, 8.438, 19.871], ["Al", 3.531, 15.895, 20.078], ["Al", 2.118, 20.436, 20.623], ["Al", 3.531, 13.035, 20.664], ["Al", 2.118, 5.828, 20.844], ["Al", 0.706, 10.367, 21.399], ["Al", 2.118, 3.025, 21.492], ["Al", 2.118, 17.786, 21.498], ["Al", 2.118, 0.325, 22.203], ["Al", 2.118, 14.982, 22.275], ["Al", 0.706, 7.723, 22.265], ["Al", 3.531, 19.668, 22.997], ["Al", 2.118, 12.282, 22.985], ["Al", 0.706, 4.944, 23.07], ["Al", 3.531, 16.918, 23.789], ["Al", 2.118, 9.604, 23.775], ["Al", 0.706, 2.228, 23.79], ["Al", 2.118, 21.548, 24.545], ["Al", 3.531, 14.19, 24.565], ["Al", 2.118, 6.872, 24.572], ["Al", 2.118, 18.83, 25.314], ["Al", 3.531, 11.491, 25.318], ["Al", 2.118, 4.137, 25.35], ["Al", 2.118, 1.421, 26.097], ["Al", 2.118, 16.106, 26.093], ["Al", 0.706, 8.776, 26.092], ["Al", 3.531, 20.725, 26.857], ["Al", 2.118, 13.388, 26.866], ["Al", 0.706, 6.051, 26.873], ["Al", 2.118, 10.673, 27.632], ["Al", 3.531, 18.008, 27.629], ["Al", 0.706, 3.324, 27.646], ["Al", 2.118, 7.954, 28.4], ["Al", 3.531, 15.289, 28.4], ["Al", 0.706, 0.607, 28.4], ["Al", 2.118, 5.236, 29.167], ["Al", 3.531, 12.577, 29.165], ["Al", 2.118, 19.913, 29.161], ["Al", 2.118, 2.508, 29.934], ["Al", 0.706, 9.854, 29.93], ["Al", 2.118, 17.19, 29.929]], "upper_crystal": {"fills_the_heights_above_A": 30.321, "vectors_A": [[2.8246, 0.0, 0.0], [-1.4123, 7.3387, 0.0], [0.0, -2.718, 0.7688]], "atoms_A": [["Al", 2.118, 13.377, 26.861]]}}, "run_times": ["r²SCAN relaxation between two leads, in our DFT code (150 atoms): 11 s on one H100.", "r²SCAN transmission in our DFT code (215 atoms): 169 s on one H100.", "PBEsol transmission in our DFT code (215 atoms): 108 s on one H100.", "LAK transmission in our DFT code (215 atoms): 239 s on one H100."]}